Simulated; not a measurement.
{"formula": "CsRbNpO4", "space_group": "I4mm", "property": "magnetic ground state among collinear orders", "method": {"name": "r²SCAN+U (U = 1 eV on Np)", "program": "dft", "known_error": "Our tests don't give its error for the magnetic order of a compound of Np or Pu, and it can choose the wrong order, or give one to a crystal that really has none."}, "notes": ["The moments are spins alone, and a site's is that within a sphere whose radius is about 0.4 of its atom's shortest bond.", "A label such as O1 counts that element's sites, in the structure's order.", "The values with spin–orbit coupling rest on a further run, with no atom moved and the spins started along c. All the others leave it out. A small change in an actinide's spin doesn't show that the coupling matters little.", "The moments on neptunium are the spins alone, without the orbital moment, which opposes the spin and is usually as large or larger. The real moments on neptunium, and their order, may be quite different, or they may vanish.", "With spin–orbit coupling a gap in r²SCAN+U is usually too narrow, so it needn't be nearer the real one than the gap without."], "caution": "Some of these results are doubtful; see the notes after them.", "structure": {"cell": {"a": 4.361, "c": 14.505}, "sites": [["Cs", "2a", 0, 0, 0], ["Rb", "2a", 0, 0, 0.3041], ["Np", "2a", 0, 0, 0.6594], ["O", "2a", 0, 0, 0.5284], ["O", "2a", 0, 0, 0.7903], ["O", "4b", 0, 0.5, 0.1603]], "relaxed_in": "r²SCAN+U (U = 1 eV on Np)", "starting_structure": "a calculated one from the Alexandria database"}, "values": {"magnetic_order": "antiferromagnetic", "kind_of_order_is_decided_in_this_method": true, "net_moment_μB_per_formula_unit": 0.0, "site_moments_μB": {"Np": [0.95, -0.95], "O1": [0.05, -0.05], "O2": [0.05, -0.05]}, "with_spin_orbit": {"sizes_of_spin_moments_μB": {"Np": 0.9}}, "without_it_on_the_same_k_points": {"sizes_of_spin_moments_μB": {"Np": 0.95}}, "list_of_orders": [{"order": "the ground state's order (spins opposed in all of the Np–Np pairs at 4.36 Å and half at 7.88 Å)", "energy_meV_per_magnetic_atom": -13.8}, {"order": "spins opposed in half of the Np–Np pairs at 4.36 Å and half at 7.88 Å", "energy_meV_per_magnetic_atom": -6.8}, {"order": "spins opposed in none of the Np–Np pairs at 4.36 Å and all at 7.88 Å", "energy_meV_per_magnetic_atom": 0.0}, {"order": "parallel spins", "energy_meV_per_magnetic_atom": 0}]}, "ground_state": {"method": "r²SCAN+U", "program": "dft", "energy_above_hull_meV_per_atom": 5}, "notes_on_the_results": {"notes": ["By their coarse meshes of k-points, the list's energies can be several meV off.", "Spins are opposed in all of the Np–Np pairs at 4.36 Å and in none at 6.17 Å. The spins form alternating (110) layers, 3.1 Å apart. The pairs that O bridges at over 140° are Np–O–Np at 4.36 Å (179°), all opposed.", "This is the lowest state found from five collinear starts. The list's distances and energies, per Np, are from rougher runs with fewer k-points, on the structure relaxed from parallel spins. With the full k-points, and relaxed only where that promised a gain, this state lies 13.8 meV per Np below parallel spins. Relaxing this order promised next to no gain, so its structure is the one to which the parallel start relaxed. The list leaves out the state without moments, which lies at +900.", "The electrons with a U may settle in several states, and this is the lowest that a search found in this cell."]}}